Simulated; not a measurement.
{"material": "amorphous ZrSiO₄", "defect": "B in place of Si", "method": "These results are calculated by density functional theory, in the hybrid HSE06 unless a key names another functional. The film is modelled by 6 periodic cells, with no surface, which were chosen from 8 for a low energy, a wide gap and few dangling bonds. First the learned potential PET-MAD-S 1.6 quenched them from the melt at about 70 K/ps, with springs to keep hot anions from pairing. r²SCAN then aged each by keeping whichever of over 100 local disturbances lowered it, and r²SCAN+rVV10 relaxed it to zero stress. Plain r²SCAN then relaxed its atoms once more. Each site is a random Si atom of a cell. The film only relaxes about the defect, and isn't melted or annealed with it, so an impurity that was there during growth may be bonded otherwise. Our plane-wave PAW DFT code relaxed each charge at fixed volume and spin, first in r²SCAN (500 eV) from distorted starts and from the neighbouring charges' structures, and then in HSE06 (450 eV) from the best of those, at Γ. Spin–orbit coupling and zero-point motion are left out. Charged cells have Kumagai and Oba's correction, and vertical levels that of Gake et al., both in our own code, with the film's dielectric constants from perturbation theory in r²SCAN, at Γ in one to three of its cells.", "known_error": "In our tests, mostly on vacancies, H and main-group guests in oxides and nitrides, a site's thermodynamic level in HSE06 moved by 0.05 eV in VASP at the same structures (root mean square), by 0.2 in a cell four times as large, and by 0.2 with 60% more starts, which moved a mean of six sites by 0.1. Most hardly moved, and a few by 1 eV or more. Those starts moved HSE06's vertical levels by 0.4 eV, and formation energies in both HSE06 and r²SCAN by 0.2, apart from two sites in Si₃N₄. Where we compared them, HSE06's gaps of such cells lay from about 1.5 eV under measured ones (SiO₂ and AlN) to about 1 over (Nb₂O₅), so whether a level near an edge is in a real film's gap isn't settled.", "check_against_measurements": "In HSE06, eleven vertical levels in amorphous oxides were 0.9 eV from measured absorption, photoemission and detrapping energies (root mean square), which misses our bar of 0.6, though an absorption also has the attraction that these leave out. The error in a change was 1.2 eV, against 2.1 for predicting none. HSE06's thermodynamic levels in two silicate glasses failed against redox potentials in melts: under 80% of pairs were in order, and changes were worse than predicting none. A melt compensates each charge and these cells don't, and the errors follow the defect's charge, by about 1 eV for each unit.", "definitions": "A level is the Fermi level at which two relaxed charges are equal in energy, whatever barrier lies between them. A vertical level keeps the atoms of its first charge, and has no attraction between electron and hole. Each method's edges are its own highest filled and lowest empty levels of the same cell with nothing added. They can be tail states, and they and the film's own traps can lie on the miscoordinated atoms that a fast quench leaves. U is the level at which a charge gains an electron less that at which it loses one. It is given only at sites where every carrier is on or beside the defect, and the spin on the B changes in both steps with no bond between anions made or broken, so its mean needn't be the difference of the mean levels. A carrier counts as spread if under about half of it lies in a sphere of 15 atoms' volume. So small a cell can't hold a shallow, hydrogen-like state. A state with no unpaired electron is spin-restricted. Each method has its own state of each charge, which is the lowest that it found, except that one with a spread carrier has to be 0.7 eV lower to count, and one with a carrier trapped elsewhere 0.5 eV. Charges that weren't tried can be lower, as the film itself can trap further carriers. A bond is any contact within 0.45 Å of the covalent radii's sum that no third atom bridges at over 80°. Formation energies have the Fermi level at the method's own valence edge, and exchange atoms with α-rhombohedral B and Si. They leave out what the glass itself gained, where undoing the defect shows a gain. If the B held all the change, its formal valence would be the charge plus 4. An atom's spin or share is that in its Voronoi cell.", "charges_tried": ["0", "−1"], "site": "3 of 6", "place_angstrom": [1.13, 5.06, 9.76], "bonds_of_the_Si_that_was_there_in_r2scan": "O at 1.58, O at 1.61, O at 1.68, O at 1.70 Å", "the_host_cells_atoms_by_number_of_bonds_in_r2scan": {"O": {"2": 35, "3": 36, "4": 1}, "Si": {"4": 18}, "Zr": {"5": 2, "6": 12, "7": 4}}, "structure_before_relaxing_made_from_the_r2scan_host": {"lattice_angstrom": [[10.848, -0.002, -0.094], [0.002, 11.508, -0.171], [-0.094, -0.176, 11.243]], "positions_angstrom": {"O1": [0.78, 3.13, 5.16], "O2": [8.02, 4.83, 6.69], "O3": [3.99, 6.51, 6.01], "O4": [7.89, 0.67, 5.81], "O5": [2.69, 11.34, 8.39], "O6": [3.62, 6.67, 0.74], "O7": [9.21, 7.22, 9.17], "O8": [5.0, 9.96, 8.96], "O9": [8.06, 8.43, 2.76], "O10": [6.27, 6.5, 0.48], "O11": [8.39, 2.78, 8.98], "O12": [2.01, 3.77, 9.98], "O13": [9.93, 1.72, 6.6], "O14": [1.41, 6.09, 8.55], "O15": [4.26, 0.64, 5.85], "O16": [6.31, 8.15, 7.55], "O17": [3.59, 4.4, 3.79], "O18": [5.92, 10.49, 6.37], "O19": [2.33, 8.51, 7.72], "O20": [8.98, 3.4, 0.19], "O21": [10.34, 4.21, 2.33], "O22": [10.35, 4.62, 9.74], "O23": [9.97, 0.84, 4.06], "O24": [1.38, 7.99, 1.55], "O25": [10.65, 4.18, 7.25], "O26": [-0.04, 9.41, 8.21], "O27": [10.43, 7.43, 3.07], "O28": [1.72, 0.41, 10.93], "O29": [10.73, 1.99, 9.95], "O30": [5.35, 2.07, 4.16], "O31": [4.7, 7.31, 9.29], "O32": [9.02, 5.8, 1.0], "O33": [6.46, 0.85, 8.43], "O34": [1.26, 10.71, 3.89], "O35": [2.81, 1.86, 3.83], "O36": [6.04, 3.16, 10.44], "O37": [8.55, 5.71, 4.28], "O38": [10.49, 9.04, 5.04], "O39": [7.59, 8.79, 5.36], "O40": [4.85, 2.76, 1.59], "O41": [5.09, 6.25, 2.82], "O42": [9.86, 6.91, 6.44], "O43": [4.05, 2.05, 8.38], "O44": [5.1, 8.67, 1.5], "O45": [7.59, 5.12, 9.41], "O46": [1.25, 6.22, -0.11], "O47": [9.02, -0.09, 9.77], "O48": [3.81, 4.74, 8.21], "O49": [2.45, 8.43, 10.49], "O50": [1.62, 5.68, 3.09], "O51": [8.16, 10.02, 7.68], "O52": [7.44, 3.96, 2.23], "O53": [3.29, 8.52, 3.32], "O54": [0.8, 0.64, 2.0], "O55": [7.84, 10.41, 0.95], "O56": [4.06, 1.56, -0.35], "O57": [8.59, 3.05, 4.76], "O58": [6.32, 4.44, 4.81], "O59": [9.15, 1.08, 1.29], "O60": [1.45, 2.14, 7.64], "O61": [3.57, 10.86, 1.86], "O62": [10.12, 10.1, 2.32], "O63": [6.59, 1.1, 0.5], "O64": [7.26, 12.07, 2.9], "O65": [7.05, 8.5, 10.0], "O66": [6.07, 3.52, 7.81], "O67": [5.33, 10.14, 3.67], "O68": [1.95, 2.95, 1.56], "O69": [1.73, 7.52, 5.07], "O70": [9.23, 8.39, 0.35], "O71": [3.9, 3.2, 6.08], "O72": [0.03, 9.95, 10.64], "Si73": [4.3, 9.6, 2.57], "Si74": [7.0, 9.33, 6.71], "Si75": [9.64, 3.15, 10.04], "Si76": [2.3, 7.48, 0.33], "Si77": [6.91, 3.65, 9.17], "Si78": [5.07, 7.05, 1.38], "Si79": [0.38, 2.84, 6.69], "Si80": [5.72, 8.52, 9.04], "Si81": [8.79, 9.31, 1.65], "Si82": [0.07, 11.42, 3.08], "Si83": [4.45, 3.42, 7.59], "Si84": [8.87, 4.24, 1.58], "Si85": [7.67, 0.48, 1.53], "Si86": [9.09, 1.59, 5.17], "Si87": [3.94, 2.0, 4.99], "Si88": [7.89, 4.5, 5.12], "Si89": [5.47, 2.21, 0.18], "Zr90": [10.52, 0.35, 11.28], "Zr91": [8.9, 7.65, 4.44], "Zr92": [1.15, 8.77, 3.56], "Zr93": [3.38, 6.45, 4.18], "Zr94": [7.85, 6.7, 10.78], "Zr95": [2.25, 1.83, 9.44], "Zr96": [9.21, 9.27, 9.5], "Zr97": [0.13, 6.18, 1.83], "Zr98": [3.42, 6.66, 7.9], "Zr99": [1.64, 3.61, 3.38], "Zr100": [9.36, 5.58, 7.84], "Zr101": [8.28, 0.62, 8.04], "Zr102": [1.72, 9.8, 9.26], "Zr103": [4.66, 0.03, 7.9], "Zr104": [5.54, 4.06, 3.07], "Zr105": [2.9, 1.21, 1.49], "Zr106": [0.54, 8.17, 6.65], "Zr107": [6.13, 11.68, 4.51], "B108": [1.13, 5.06, 9.76]}}, "gap_in_hse06_ev": 5.61, "gap_in_r2scan_ev": 4.39, "levels": [{"charges": "0/−1", "above_valence_edge_in_hse06_ev": 1.26, "below_conduction_edge_in_hse06_ev": 4.35, "above_valence_edge_in_r2scan_ev": 0.55, "notes_on_hse06": ["Here the spin changes on the atoms beside the B, and hardly on the B itself."]}], "vertical_levels": [{"from_charge": "0", "to_charge": "−1", "above_valence_edge_in_hse06_ev": 3.12, "below_conduction_edge_in_hse06_ev": 2.49}, {"from_charge": "−1", "to_charge": "0", "above_valence_edge_in_hse06_ev": 0.06, "below_conduction_edge_in_hse06_ev": 5.55}], "states_in_hse06": [{"charge": "0", "unpaired_electrons": 1, "carriers": "on or beside the defect", "lowest_of_the_charges_tried_at_fermi_levels": "below 1.26 eV", "formation_energy_in_r2scan_ev": 3.52, "bonds_of_the_added_B": "O at 1.40, O at 1.48, O at 1.52, O at 1.54 Å", "atoms_with_most_spin": [{"atom": "O12", "spin": 0.83, "from_the_added_atom_angstrom": 1.5, "bonds": "B at 1.48, Zr at 2.29 Å"}], "other_minima": [{"uncorrected_energy_over_this_in_hse06_ev": 0.07, "unpaired_electrons": 1}], "unpaired_electrons_tried_in_either_method": [1], "starts": {"HSE06": 4, "r²SCAN": 10}, "largest_force_ev_per_angstrom": 0.023, "relaxed_positions_of_atoms_that_moved_over_0.15_angstrom": {"O3": [3.71, 6.34, 6.12], "O8": [4.96, 9.86, 8.84], "O12": [1.9, 3.93, 9.96], "O14": [1.3, 5.93, 8.75], "O31": [4.68, 7.2, 9.14], "O48": [3.65, 4.55, 8.36], "O49": [2.4, 8.27, 10.4], "O55": [7.67, 10.4, 1.0], "O56": [4.0, 1.69, -0.28], "Si76": [2.28, 7.33, 0.26], "Si80": [5.7, 8.42, 8.91], "Zr98": [3.21, 6.5, 8.02], "Zr100": [9.55, 5.59, 7.87], "Zr106": [0.51, 8.3, 6.54], "B108": [1.01, 5.11, 9.85]}}, {"charge": "−1", "unpaired_electrons": 0, "lowest_of_the_charges_tried_at_fermi_levels": "above 1.26 eV", "formation_energy_in_r2scan_ev": 4.07, "correction_included_in_hse06_ev": 0.23, "bonds_of_the_added_B": "O at 1.39, O at 1.43, O at 1.57, O at 1.61 Å", "unpaired_electrons_tried_in_either_method": [0], "starts": {"HSE06": 2, "r²SCAN": 8}, "largest_force_ev_per_angstrom": 0.038, "relaxed_positions_of_atoms_that_moved_over_0.15_angstrom": {"O1": [0.82, 2.95, 5.15], "O2": [8.21, 4.92, 6.81], "O3": [3.66, 6.4, 6.1], "O12": [1.82, 3.78, 9.97], "O14": [1.32, 5.86, 8.76], "O25": [10.74, 4.1, 7.16], "O31": [4.67, 7.23, 9.15], "O38": [10.42, 9.1, 4.84], "O40": [4.97, 3.03, 1.62], "O42": [10.08, 6.95, 6.43], "O46": [1.27, 6.01, -0.1], "O49": [2.38, 8.21, 10.34], "O55": [7.62, 10.41, 1.04], "O56": [4.0, 1.71, -0.22], "O58": [6.42, 4.53, 4.92], "O65": [7.03, 8.41, 9.86], "O69": [1.7, 7.67, 4.95], "O70": [9.13, 8.52, 0.25], "Si76": [2.29, 7.3, 0.22], "Si80": [5.71, 8.42, 8.9], "Si88": [7.98, 4.56, 5.25], "Zr92": [1.13, 8.79, 3.39], "Zr98": [3.2, 6.5, 8.04], "Zr100": [9.69, 5.6, 7.87], "Zr104": [5.61, 4.15, 3.18], "Zr106": [0.53, 8.37, 6.49]}}]}